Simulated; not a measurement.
{"material": "amorphous Ta₀.₆La₀.₄O₂.₁ on Si₃Ge", "family": "amorphous insulators on silicon, germanium and other cubic channels", "design": {"channel": "Si3Ge", "host": "Ta", "guest": "La", "share": 0.4, "nitrogen": 0}, "what": "one periodic stack of amorphous Ta₀.₆La₀.₄O₂.₁ and Si₃Ge(001), with two interfaces", "formula": "La14Ta20Ge24O87Si64", "method": "A stack is periodic, with two abrupt interfaces on Si₃Ge(001), and has no native oxide, interlayer, hydrogen or fixed charge. The insulator has just enough extra anions to take the electrons of the faces' cut bonds. The channel is an unstrained, ordered cell of eight atoms, and not a random alloy. The insulator was melted and quenched between the faces by the learned potential PET-MAD, with every mass set to 25 u, under restraints that keep the channel whole, its back bonds free of anions, the anions apart and the film unpolarised. Then r²SCAN relaxed it for up to about eight steps at one k-point, with the channel's inner planes held, and lined up the two sides by the potentials at their atoms. The insulator's edges are medians over 6 cells of the glass alone, which PET-MAD quenched and r²SCAN relaxed. They are from PBE0 with 1/ε∞ of exact exchange, in one snapshot of PET-MAD's zero-point and 300 K vibrations. The channel's edges are HSE06's at r²SCAN's lattice, with the valence edge raised as spin–orbit coupling raises r²SCAN's. The code is our DFT code, but for the channel's lattice and spin–orbit shift and the glass's ε∞, which are VASP's.", "check_against_measurements": {"summary": "This method failed its check, against internal photoemission from one group on 12 channels and photoemission from seven groups on silicon. Between channels, a change in the insulator's conduction edge over the channel's valence edge was 0.68 eV off (root mean square), where 0.5 was allowed and predicting no change gives 0.70. A change of insulator was 0.69 eV off for electrons, against 0.64, and 0.87 for holes, against 0.92. Without silica, both were about twice as far off as predicting no change. Against internal photoemission, the conduction edges of insulators other than silica lay 0.5 eV too low on silicon, on average, and 0.5 eV too high on germanium. Barriers for holes were 0.7 eV too high on average, and Al₂O₃'s and HfO₂'s on silicon 0.9 to 2.3 eV too high. Nine of the alloy channels weren't compared, SiGe among them. The channel's gap, which the barrier for electrons subtracts, is unchecked, as are the density, the permittivity and the bonds.", "properties": {}}, "caveats": ["The potential feels no long-range field, and it sets where the ions near the interface end up, and so the interface's dipole. Melting eight pairs again in r²SCAN moved their mean barriers by up to 0.7 eV, and the standard errors leave that out.", "A stack has a gap if r²SCAN gives it over 0.3 eV at its one k-point. The others are averaged in, and the mean is unsound if they are the majority.", "By our own rule, a cell is partly crystallised if its cations' strongest Bragg peak is over half a perfect crystal's. Glassy ones have 0.15 to 0.4 of it, and some lie between.", "The hybrid's gaps of these glasses can miss those of real films by about 2 eV either way. Silica's is 9.9 eV against a measured 8.9 (Afanas'ev and Stesmans, 2000)."], "against_photoemission": "This very pair wasn't compared. In the check's Ta₂O₅ on Si, the barrier for holes is 0.53 eV above one group's measured value. This design may miss by another amount.", "this_stack": {"electron_barrier_ev": 1.513, "hole_barrier_ev": 3.437, "r2scan_gap_at_one_k_point_ev": 1.203}, "mean_of_all_stacks": {"electron_barrier_ev": 1.637, "hole_barrier_ev": 3.313, "percent_with_a_gap": 100.0}, "partly_crystallised": false, "strongest_bragg_peak_of_the_cations": 0.326, "mean_atom_of_the_channel_faces": {"bonds_to_insulator_anions": 2.0, "bonds_to_insulator_cations": 0.0, "bonds_along_the_face": 0.0, "share_with_under_four_bonds": 0.0}, "largest_force_left_ev_angstrom": 0.3, "quench_ps": 14.4, "structure_from_learned_potential": {"lattice_angstrom": [[10.99, 0.0, 0.0], [0.0, 10.99, 0.0], [0.0, 0.0, 31.079]], "sites_fractional": [["Si", 0.9681, 0.9746, 0.4428], ["Si", 0.2819, 0.2642, 0.4483], ["Si", 0.9845, 0.4798, 0.4436], ["Si", 0.2868, 0.7632, 0.4448], ["Si", 0.4791, 0.9803, 0.4423], ["Si", 0.7907, 0.2607, 0.4434], ["Si", 0.4779, 0.4791, 0.4427], ["Si", 0.7774, 0.7592, 0.4407], ["Ge", 0.1294, 0.3653, 0.4032], ["Si", 0.3771, 0.1249, 0.3994], ["Ge", 0.1274, 0.8677, 0.4044], ["Si", 0.3817, 0.6243, 0.3971], ["Ge", 0.6263, 0.363, 0.4034], ["Si", 0.8813, 0.1213, 0.3959], ["Ge", 0.6245, 0.868, 0.4006], ["Si", 0.8865, 0.6234, 0.3974], ["Si", 0.0047, 0.2494, 0.354], ["Ge", 0.246, 0.0006, 0.3558], ["Si", 0.0054, 0.751, 0.3543], ["Ge", 0.2479, 0.4988, 0.3552], ["Si", 0.5007, 0.2473, 0.3547], ["Ge", 0.7462, 0.9991, 0.354], ["Si", 0.5026, 0.7484, 0.3532], ["Ge", 0.7489, 0.4985, 0.3558], ["Si", 0.1236, 0.1264, 0.3094], ["Si", 0.3764, 0.3736, 0.3094], ["Si", 0.1236, 0.6264, 0.3094], ["Si", 0.3764, 0.8736, 0.3094], ["Si", 0.6236, 0.1264, 0.3094], ["Si", 0.8764, 0.3736, 0.3094], ["Si", 0.6236, 0.6264, 0.3094], ["Si", 0.8764, 0.8736, 0.3094], ["Si", 0.9986, 0.0014, 0.2662], ["Si", 0.2514, 0.2486, 0.2662], ["Si", 0.9986, 0.5014, 0.2662], ["Si", 0.2514, 0.7486, 0.2662], ["Si", 0.4986, 0.0014, 0.2662], ["Si", 0.7514, 0.2486, 0.2662], ["Si", 0.4986, 0.5014, 0.2662], ["Si", 0.7514, 0.7486, 0.2662], ["Ge", 0.1236, 0.3736, 0.222], ["Si", 0.3764, 0.1264, 0.222], ["Ge", 0.1236, 0.8736, 0.222], ["Si", 0.3764, 0.6264, 0.222], ["Ge", 0.6236, 0.3736, 0.222], ["Si", 0.8764, 0.1264, 0.222], ["Ge", 0.6236, 0.8736, 0.222], ["Si", 0.8764, 0.6264, 0.222], ["Si", 0.9986, 0.2486, 0.1768], ["Ge", 0.2514, 0.0014, 0.1768], ["Si", 0.9986, 0.7486, 0.1768], ["Ge", 0.2514, 0.5014, 0.1768], ["Si", 0.4986, 0.2486, 0.1768], ["Ge", 0.7514, 0.0014, 0.1768], ["Si", 0.4986, 0.7486, 0.1768], ["Ge", 0.7514, 0.5014, 0.1768], ["Si", 0.1236, 0.1264, 0.1326], ["Si", 0.3764, 0.3736, 0.1326], ["Si", 0.1236, 0.6264, 0.1326], ["Si", 0.3764, 0.8736, 0.1326], ["Si", 0.6236, 0.1264, 0.1326], ["Si", 0.8764, 0.3736, 0.1326], ["Si", 0.6236, 0.6264, 0.1326], ["Si", 0.8764, 0.8736, 0.1326], ["Si", 0.0054, 0.9991, 0.0892], ["Si", 0.2489, 0.2503, 0.089], ["Si", 1.0, 0.5026, 0.0894], ["Si", 0.254, 0.7466, 0.0877], ["Si", 0.4976, 0.0069, 0.0905], ["Si", 0.7504, 0.2486, 0.0873], ["Si", 0.5056, 0.4991, 0.0888], ["Si", 0.748, 0.75, 0.0905], ["Ge", 0.1249, 0.3775, 0.0445], ["Si", 0.3796, 0.133, 0.0454], ["Ge", 0.1291, 0.875, 0.0421], ["Si", 0.3981, 0.6356, 0.0453], ["Ge", 0.6177, 0.3691, 0.04], ["Si", 0.8919, 0.1321, 0.0462], ["Ge", 0.6206, 0.8776, 0.0486], ["Si", 0.8762, 0.6317, 0.0472], ["Si", 0.9931, 0.2662, 0.9977], ["Ge", 0.284, 0.9848, 0.9993], ["Si", 0.9712, 0.7783, 0.0027], ["Ge", 0.2731, 0.5017, 0.0058], ["Si", 0.4617, 0.2752, 0.9949], ["Ge", 0.7639, 0.9965, 0.0079], ["Si", 0.4995, 0.777, 0.9969], ["Ge", 0.7726, 0.4859, 0.0009], ["O", 0.3605, 0.3778, 0.9793], ["O", 0.9367, 0.3204, 0.547], ["O", 0.7877, 0.1906, 0.4903], ["Ta", 0.4199, 0.917, 0.5934], ["La", 0.4041, 0.9868, 0.8078], ["Ta", 0.7484, 0.9294, 0.8314], ["O", 0.6209, 0.4826, 0.7527], ["O", 0.062, 0.2186, 0.7817], ["Ta", 0.1153, 0.8944, 0.835], ["O", 0.0361, 0.5192, 0.4909], ["O", 0.2667, 0.2494, 0.6199], ["O", 0.2387, 0.5248, 0.7934], ["La", 0.696, 0.1654, 0.7134], ["La", 0.8007, 0.4887, 0.7131], ["O", 0.3181, 0.0395, 0.5711], ["O", 0.4457, 0.1607, 0.6701], ["O", 0.5343, 0.0511, 0.4827], ["Ta", 0.3803, 0.2151, 0.7229], ["O", 0.7667, 0.5282, 0.9458], ["O", 0.0018, 0.7098, 0.9579], ["O", 0.0374, 0.2315, 0.9504], ["O", 0.9511, 0.6137, 0.8882], ["O", 0.7173, 0.982, 0.8883], ["O", 0.394, 0.8717, 0.9819], ["Ta", 0.029, 0.6749, 0.6272], ["O", 0.172, 0.3836, 0.5526], ["O", 0.6056, 0.7796, 0.6288], ["La", 0.9129, 0.3707, 0.9068], ["La", 0.7858, 0.3621, 0.6052], ["La", 0.2817, 0.1958, 0.9031], ["O", 0.8048, 0.7636, 0.8451], ["O", 0.8688, 0.8692, 0.4567], ["O", 0.1022, 0.4629, 0.9171], ["O", 0.4176, 0.3762, 0.6855], ["O", 0.524, 0.5404, 0.4879], ["O", 0.2195, 0.6147, 0.9689], ["Ta", 0.5475, 0.6097, 0.6261], ["Ta", 0.4333, 0.3036, 0.6269], ["La", 0.6438, 0.6816, 0.7867], ["O", 0.277, 0.6066, 0.8836], ["O", 0.9214, 0.2135, 0.8563], ["O", 0.77, 0.8679, 0.7672], ["Ta", 0.0576, 0.6482, 0.744], ["O", 0.4075, 0.907, 0.6538], ["La", 0.7789, 0.7276, 0.9252], ["O", 0.2393, 0.8592, 0.7956], ["O", 0.6667, 0.385, 0.5356], ["O", 0.6477, 0.9712, 0.6833], ["O", 0.9948, 0.0492, 0.4873], ["O", 0.5708, 0.9804, 0.5784], ["O", 0.5905, 0.7342, 0.9597], ["O", 0.3919, 0.758, 0.5758], ["O", 0.7317, 0.6791, 0.4815], ["Ta", 0.1252, 0.6276, 0.9178], ["O", 0.5126, 0.2131, 0.7602], ["O", 0.4345, 0.4827, 0.6086], ["O", 0.4386, 0.3703, 0.8675], ["Ta", 0.0246, 0.4832, 0.5523], ["O", 0.7961, 0.3021, 0.6764], ["O", 0.0477, 0.4735, 0.7439], ["O", 0.4672, 0.5545, 0.8125], ["O", 0.9716, 0.4928, 0.6141], ["O", 0.6755, 0.5205, 0.6462], ["O", 0.8786, 0.9076, 0.6742], ["O", 0.8467, 0.5418, 0.5452], ["Ta", 0.9325, 0.1534, 0.5319], ["O", 0.1217, 0.6197, 0.5733], ["Ta", 0.8998, 0.1717, 0.8006], ["La", 0.5932, 0.1728, 0.5357], ["O", 0.9544, 0.9708, 0.8182], ["O", 0.4572, 0.8399, 0.7404], ["O", 0.2173, 0.3444, 0.8422], ["O", 0.2089, 0.0283, 0.8525], ["O", 0.3059, 0.0708, 0.7406], ["O", 0.5877, 0.8758, 0.8229], ["Ta", 0.1307, 0.3744, 0.7888], ["Ta", 0.6151, 0.1224, 0.9115], ["O", 0.4926, 0.2061, 0.9496], ["O", 0.8047, 0.2964, 0.7751], ["O", 0.8817, 0.3644, 0.9881], ["O", 0.8941, 0.0841, 0.7381], ["O", 0.7366, 0.0883, 0.8062], ["La", 0.6191, 0.3616, 0.8198], ["O", 0.6683, 0.7148, 0.7119], ["O", 0.4801, 0.0912, 0.8742], ["O", 0.249, 0.206, 0.4952], ["O", 0.2506, 0.0592, 0.9517], ["O", 0.9954, 0.4489, 0.8251], ["O", 0.2572, 0.6874, 0.4875], ["O", 0.1455, 0.7841, 0.6443], ["O", 0.9738, 0.6425, 0.6877], ["Ta", 0.244, 0.2098, 0.5589], ["O", 0.3725, 0.3814, 0.4599], ["O", 0.0825, 0.1383, 0.562], ["O", 0.5944, 0.2564, 0.6138], ["O", 0.8612, 0.8723, 0.9846], ["O", 0.693, 0.0737, 0.9649], ["La", 0.2491, 0.8721, 0.7053], ["O", 0.6022, 0.6254, 0.5654], ["Ta", 0.3351, 0.4909, 0.8455], ["Ta", 0.8977, 0.9168, 0.7316], ["La", 0.7654, 0.9122, 0.6121], ["O", 0.8638, 0.6259, 0.7672], ["O", 0.2691, 0.3306, 0.7489], ["La", 0.3905, 0.5346, 0.7345], ["O", 0.4119, 0.2772, 0.56], ["O", 0.1186, 0.7952, 0.8831], ["O", 0.8185, 0.0973, 0.5706], ["O", 0.216, 0.6665, 0.7242], ["O", 0.9073, 0.7606, 0.6023], ["O", 0.3799, 0.8757, 0.457], ["O", 0.4523, 0.6624, 0.6742], ["La", 0.33, 0.5746, 0.5401], ["Ta", 0.909, 0.5986, 0.829], ["O", 0.0474, 0.7007, 0.8056], ["Ta", 0.6875, 0.5504, 0.5217], ["Ta", 0.558, 0.8263, 0.6907], ["O", 0.8723, 0.3832, 0.4536], ["O", 0.6908, 0.2548, 0.8893], ["O", 0.7508, 0.5257, 0.838], ["O", 0.0483, 0.8387, 0.7375]]}, "structure_after_r2scan": {"lattice_angstrom": [[10.99, 0.0, 0.0], [0.0, 10.99, 0.0], [0.0, 0.0, 31.079]], "sites_fractional": [["Si", 0.9637, 0.976, 0.4402], ["Si", 0.2797, 0.262, 0.4472], ["Si", 0.9855, 0.4765, 0.4425], ["Si", 0.2852, 0.7636, 0.4437], ["Si", 0.478, 0.9794, 0.4407], ["Si", 0.7869, 0.2622, 0.4416], ["Si", 0.4727, 0.4806, 0.442], ["Si", 0.7756, 0.7604, 0.4383], ["Ge", 0.1285, 0.3631, 0.4021], ["Si", 0.3776, 0.1252, 0.3988], ["Ge", 0.1254, 0.8686, 0.4043], ["Si", 0.3793, 0.625, 0.3964], ["Ge", 0.623, 0.3649, 0.4036], ["Si", 0.8772, 0.1225, 0.3944], ["Ge", 0.6226, 0.8675, 0.3994], ["Si", 0.8878, 0.6235, 0.3976], ["Si", 0.0031, 0.2482, 0.353], ["Ge", 0.2459, 0.0005, 0.3553], ["Si", 0.0052, 0.7507, 0.3538], ["Ge", 0.248, 0.4982, 0.3543], ["Si", 0.5002, 0.2476, 0.3541], ["Ge", 0.745, 0.998, 0.3528], ["Si", 0.5014, 0.7473, 0.3523], ["Ge", 0.7494, 0.4991, 0.3557], ["Si", 0.1236, 0.1264, 0.3094], ["Si", 0.3764, 0.3736, 0.3094], ["Si", 0.1236, 0.6264, 0.3094], ["Si", 0.3764, 0.8736, 0.3094], ["Si", 0.6236, 0.1264, 0.3094], ["Si", 0.8764, 0.3736, 0.3094], ["Si", 0.6236, 0.6264, 0.3094], ["Si", 0.8764, 0.8736, 0.3094], ["Si", 0.9986, 0.0014, 0.2662], ["Si", 0.2514, 0.2486, 0.2662], ["Si", 0.9986, 0.5014, 0.2662], ["Si", 0.2514, 0.7486, 0.2662], ["Si", 0.4986, 0.0014, 0.2662], ["Si", 0.7514, 0.2486, 0.2662], ["Si", 0.4986, 0.5014, 0.2662], ["Si", 0.7514, 0.7486, 0.2662], ["Ge", 0.1236, 0.3736, 0.222], ["Si", 0.3764, 0.1264, 0.222], ["Ge", 0.1236, 0.8736, 0.222], ["Si", 0.3764, 0.6264, 0.222], ["Ge", 0.6236, 0.3736, 0.222], ["Si", 0.8764, 0.1264, 0.222], ["Ge", 0.6236, 0.8736, 0.222], ["Si", 0.8764, 0.6264, 0.222], ["Si", 0.9986, 0.2486, 0.1768], ["Ge", 0.2514, 0.0014, 0.1768], ["Si", 0.9986, 0.7486, 0.1768], ["Ge", 0.2514, 0.5014, 0.1768], ["Si", 0.4986, 0.2486, 0.1768], ["Ge", 0.7514, 0.0014, 0.1768], ["Si", 0.4986, 0.7486, 0.1768], ["Ge", 0.7514, 0.5014, 0.1768], ["Si", 0.1236, 0.1264, 0.1326], ["Si", 0.3764, 0.3736, 0.1326], ["Si", 0.1236, 0.6264, 0.1326], ["Si", 0.3764, 0.8736, 0.1326], ["Si", 0.6236, 0.1264, 0.1326], ["Si", 0.8764, 0.3736, 0.1326], ["Si", 0.6236, 0.6264, 0.1326], ["Si", 0.8764, 0.8736, 0.1326], ["Si", 0.0029, 0.001, 0.0888], ["Si", 0.2462, 0.2517, 0.0891], ["Si", 0.9982, 0.5029, 0.0892], ["Si", 0.2509, 0.7482, 0.0878], ["Si", 0.4964, 0.0076, 0.0908], ["Si", 0.7486, 0.2499, 0.0869], ["Si", 0.5028, 0.5007, 0.0884], ["Si", 0.7462, 0.7511, 0.0906], ["Ge", 0.1202, 0.3765, 0.0435], ["Si", 0.3748, 0.1321, 0.0461], ["Ge", 0.1241, 0.8747, 0.0418], ["Si", 0.392, 0.636, 0.0449], ["Ge", 0.6136, 0.3695, 0.0391], ["Si", 0.888, 0.1327, 0.0449], ["Ge", 0.6174, 0.8781, 0.0484], ["Si", 0.8727, 0.6316, 0.0469], ["Si", 0.9875, 0.2677, 0.9962], ["Ge", 0.2783, 0.9855, 0.0004], ["Si", 0.9641, 0.7795, 0.0027], ["Ge", 0.2663, 0.5027, 0.0057], ["Si", 0.4533, 0.2742, 0.9957], ["Ge", 0.757, 0.9992, 0.0075], ["Si", 0.4925, 0.7782, 0.9977], ["Ge", 0.7679, 0.4869, 0.0006], ["O", 0.3522, 0.3763, 0.9798], ["O", 0.9194, 0.3089, 0.5494], ["O", 0.779, 0.1932, 0.4888], ["Ta", 0.4085, 0.9047, 0.5942], ["La", 0.3793, 0.9899, 0.8064], ["Ta", 0.7257, 0.9294, 0.829], ["O", 0.5845, 0.4841, 0.7504], ["O", 0.0311, 0.2264, 0.7762], ["Ta", 0.0894, 0.9025, 0.8341], ["O", 0.0432, 0.5072, 0.49], ["O", 0.2621, 0.2248, 0.6189], ["O", 0.2197, 0.5252, 0.7944], ["La", 0.6642, 0.1805, 0.7122], ["La", 0.758, 0.5035, 0.7089], ["O", 0.3035, 0.0202, 0.5689], ["O", 0.4541, 0.176, 0.6734], ["O", 0.5337, 0.0497, 0.4812], ["Ta", 0.3574, 0.2226, 0.7222], ["O", 0.7579, 0.5294, 0.9456], ["O", 0.9933, 0.714, 0.957], ["O", 0.0314, 0.2358, 0.9482], ["O", 0.9357, 0.6166, 0.8868], ["O", 0.6964, 0.9793, 0.8867], ["O", 0.3884, 0.8739, 0.9822], ["Ta", 0.0229, 0.6631, 0.624], ["O", 0.1575, 0.3627, 0.5521], ["O", 0.5781, 0.7951, 0.6311], ["La", 0.8979, 0.3737, 0.9053], ["La", 0.7636, 0.3746, 0.6041], ["La", 0.2637, 0.1952, 0.9042], ["O", 0.7777, 0.7605, 0.846], ["O", 0.8637, 0.8722, 0.4554], ["O", 0.0881, 0.4662, 0.9142], ["O", 0.3767, 0.381, 0.6812], ["O", 0.5157, 0.5454, 0.4871], ["O", 0.2073, 0.6111, 0.9679], ["Ta", 0.5127, 0.6235, 0.6206], ["Ta", 0.4179, 0.3043, 0.6246], ["La", 0.6157, 0.6793, 0.7893], ["O", 0.2634, 0.6116, 0.883], ["O", 0.8927, 0.2244, 0.8512], ["O", 0.7567, 0.8573, 0.7697], ["Ta", 0.0181, 0.6591, 0.7405], ["O", 0.3883, 0.9151, 0.6547], ["La", 0.7669, 0.7319, 0.9259], ["O", 0.2021, 0.8763, 0.7896], ["O", 0.6486, 0.393, 0.5353], ["O", 0.633, 0.9645, 0.7047], ["O", 0.9901, 0.0518, 0.4847], ["O", 0.5514, 0.9762, 0.5759], ["O", 0.5805, 0.7347, 0.9596], ["O", 0.3936, 0.735, 0.58], ["O", 0.7248, 0.6846, 0.4795], ["Ta", 0.1119, 0.6304, 0.917], ["O", 0.4813, 0.2198, 0.7628], ["O", 0.4181, 0.4819, 0.603], ["O", 0.4128, 0.3625, 0.8678], ["Ta", 0.0119, 0.4669, 0.5508], ["O", 0.7659, 0.3173, 0.6744], ["O", 0.0311, 0.484, 0.7429], ["O", 0.4467, 0.548, 0.8143], ["O", 0.9572, 0.486, 0.6113], ["O", 0.6466, 0.5355, 0.6405], ["O", 0.8264, 0.9069, 0.659], ["O", 0.8427, 0.5338, 0.5388], ["Ta", 0.9181, 0.1439, 0.5304], ["O", 0.1184, 0.5987, 0.5721], ["Ta", 0.8743, 0.1707, 0.797], ["La", 0.5818, 0.1737, 0.5345], ["O", 0.9309, 0.9816, 0.8216], ["O", 0.4208, 0.827, 0.7398], ["O", 0.1918, 0.343, 0.8407], ["O", 0.1917, 0.0303, 0.8524], ["O", 0.2868, 0.0741, 0.7359], ["O", 0.5625, 0.8783, 0.8205], ["Ta", 0.1042, 0.3804, 0.7875], ["Ta", 0.5979, 0.1191, 0.9111], ["O", 0.4801, 0.2025, 0.9506], ["O", 0.7732, 0.2921, 0.7719], ["O", 0.8754, 0.3649, 0.9866], ["O", 0.8588, 0.0753, 0.7323], ["O", 0.7109, 0.0859, 0.8034], ["La", 0.5943, 0.3591, 0.8205], ["O", 0.6441, 0.7162, 0.7133], ["O", 0.4619, 0.0893, 0.8737], ["O", 0.2451, 0.1982, 0.4933], ["O", 0.2388, 0.0575, 0.9527], ["O", 0.9737, 0.4554, 0.8238], ["O", 0.255, 0.6875, 0.4865], ["O", 0.1392, 0.7707, 0.6425], ["O", 0.946, 0.638, 0.682], ["Ta", 0.2323, 0.1923, 0.5572], ["O", 0.365, 0.3843, 0.4604], ["O", 0.0697, 0.1271, 0.5606], ["O", 0.5785, 0.2585, 0.6105], ["O", 0.8538, 0.8732, 0.9848], ["O", 0.6845, 0.0712, 0.9634], ["La", 0.2135, 0.8787, 0.7047], ["O", 0.6217, 0.6493, 0.5651], ["Ta", 0.3115, 0.4871, 0.8463], ["Ta", 0.8337, 0.9146, 0.7186], ["La", 0.7484, 0.8711, 0.5926], ["O", 0.8375, 0.6203, 0.7657], ["O", 0.2438, 0.3354, 0.7476], ["La", 0.3592, 0.5384, 0.7336], ["O", 0.3962, 0.2731, 0.5581], ["O", 0.1007, 0.7961, 0.8801], ["O", 0.8026, 0.0715, 0.5642], ["O", 0.1819, 0.6776, 0.7263], ["O", 0.9154, 0.7492, 0.5929], ["O", 0.3781, 0.876, 0.4557], ["O", 0.4311, 0.6598, 0.6723], ["La", 0.3069, 0.5486, 0.534], ["Ta", 0.8854, 0.6052, 0.8283], ["O", 0.0143, 0.7132, 0.8022], ["Ta", 0.6788, 0.5572, 0.52], ["Ta", 0.5323, 0.8293, 0.6932], ["O", 0.8728, 0.3811, 0.4522], ["O", 0.6702, 0.2534, 0.8888], ["O", 0.7289, 0.5249, 0.8364], ["O", 0.9906, 0.8419, 0.7267]]}, "definitions": "The barrier for holes is the channel's valence edge less the insulator's, and that for electrons is the insulator's conduction edge less the channel's. By our own rule, the glass's valence edge passes over one filled level for every 20 anions, which in oxides usually puts it 0.2 to 0.7 eV under the highest, and with nitrogen can put it further. Its conduction edge passes over up to as many empty levels that are spread over fewer than ten atoms.", "run_times": ["r²SCAN and HSE06 on the channel's crystal in our DFT code (8 atoms): 120 s on 16 vCPUs (Intel Xeon).", "melt, quench and vibrations of the glass with PET-MAD, 6 runs (93 atoms): 1,301 to 1,402 s each on 4 vCPUs (AMD EPYC).", "r²SCAN relaxation of the glass in our DFT code, 6 runs (93 atoms): 274 to 782 s each on 16 vCPUs (AMD EPYC, Intel Xeon).", "levels of the glass in our DFT code, once with HSE06 and twice with dielectric-dependent PBE0, 6 runs (93 atoms): 253 to 1,895 s each on 16 vCPUs (AMD EPYC, Intel Xeon).", "melt and quench of the insulator on the channel with PET-MAD, 10 runs (209 atoms): 513 to 1,065 s each on 16 vCPUs (AMD EPYC, Intel Xeon).", "r²SCAN relaxation of the stack in our DFT code, 10 runs (209 atoms): 185 to 395 s each on 16 vCPUs (AMD EPYC, Intel Xeon)."]}